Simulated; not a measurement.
{"formula": "YSc3", "space_group": "P6_3/mmc", "property": "magnetic ground state among collinear orders", "method": {"name": "r²SCAN", "program": "dft", "known_error": "On metals with no moment on V to Ni or in an f shell in our tests, it told rightly whether a magnet has a net moment or is an antiferromagnet in 4 of 7, gave moments to 7 of 18 that have no magnetic order, and made weak magnets' moments several times too large. Its competing phases and elements may have used any of our builds. Put on one zero, their energies agreed within 0.13 meV per atom in nine of ten, but about one magnetic run in fifty ended in another state."}, "notes": ["The moments are spins alone, and a site's is that within a sphere whose radius is about 0.4 of its atom's shortest bond.", "r²SCAN can give a metal moments that are too large, or that the real one lacks, and can choose the wrong order."], "caution": "Some of these results are doubtful; see the notes after them.", "structure": {"cell": {"a": 6.766, "c": 5.459}, "sites": [["Y", "2c", "1/3", "2/3", 0.25], ["Sc", "6h", 0.8378, 0.6756, 0.25]], "relaxed_in": "r²SCAN", "starting_structure": "a calculated one from the Alexandria database"}, "values": {"magnetic_order": "ferromagnetic", "kind_of_order_is_decided_in_this_method": true, "net_moment_μB_per_formula_unit": 2.76, "magnetisation_T": 0.3, "site_moments_μB": {"Y": 0.33, "Sc": 0.47}, "spin_polarisation_at_fermi_level_percent": -7, "list_of_orders": [{"order": "parallel spins", "energy_meV_per_magnetic_atom": 0}, {"order": "spins opposed in half of the Sc–Sc pairs at 3.33 Å, none at 3.47 Å, half at 4.68 Å and half of the Y–Y pairs at 4.77 Å", "energy_meV_per_magnetic_atom": 11.7}, {"order": "spins opposed in none of the Sc–Sc pairs at 3.33 Å, 2/3 at 3.47 Å and none at 4.68 Å (0.1 μB on Y)", "energy_meV_per_magnetic_atom": 13.7}]}, "ground_state": {"method": "r²SCAN", "program": "dft", "energy_above_hull_meV_per_atom": 23}, "notes_on_the_results": {"notes": ["By their coarse meshes of k-points, the list's energies can be several meV off.", "The polarisation is averaged over about 0.1 eV, and is negative since it favours the minority spin.", "This is the lowest state found from 12 collinear starts. The list's distances and energies, per Y or Sc atom, are from rougher runs with fewer k-points, on the structure relaxed from parallel spins. With the two compared states relaxed and with the full k-points, the best other state lies 11.1 meV per Y or Sc atom higher. The list leaves out further states, from +18.3 up."]}}